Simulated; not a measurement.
{"property": "how strain changes a hop's barrier", "host": "rock-salt MgO", "formula": "MgO", "defect": "an interstitial Fe", "symbol": "Fe_i", "method": "Plane-wave PAW DFT, in a supercell of 160 sites with one k-point away from Γ, Gaussian smearing of 0.01 eV and no symmetry, at 0 K and without vibrations, dispersion or spin–orbit coupling. The starts are the lowest form and the highest saddle of the lowest path for long-range travel that a search with elastic bands had found in r²SCAN, without strain and with an older build. r²SCAN relaxed the atoms to 0.005 eV/Å without strain, and to 0.01 at each strain of the series. The saddle, to twice those forces, came from a minimum-mode search that tested its curvature and order once but not its ends, and was mostly followed by relaxations across that mode and our own Newton steps along it. HSE06 and PBEsol each moved the atoms again, without strain. Each method has its own lattice and elastic constants, and its cutoff's middle is 570 eV in r²SCAN, 510 eV in HSE06 and 510 eV in PBEsol. Each relaxed cell was searched for lower electronic states, with an open shell's net spin held. A strained one starts from the unstrained structure and magnetic order, so another form may come lower under strain. Dipoles come from the stress less the perfect supercell's, averaged over the defect's own symmetry.", "known_error": "This kind missed its check against measurements. The main methods missed five measured migration volumes, all small, by 93% of their mean size on average. Only one was in a host with a gap, germanium, where r²SCAN has the right sign but over twice the size. No saddle's anisotropy was checked. A migration volume can depend on the supercell's size, mostly in oxides and Ge. In r²SCAN a larger supercell changed 13 of 77 migration volumes by over 10% and 0.5 Å³, with a median of 19% among those. Ten of them were among the 32 in oxides, and two among the five in Ge.", "definitions": "Strain and stress are positive in tension. The conventional cell's a lies along x and its b in the plane of x and y, and tensors are listed as xx, yy, zz, yz, xz and xy. The elastic dipole is minus the formation energy's slope in the strain, with the atoms' chemical potentials fixed. The relaxation volume is that energy's slope in the pressure, where 1 Å³ is 6.24 meV/GPa. It's the crystal's change of volume at a fixed number of sites. An atom's listed neighbours are only its nearest, and may leave out bonds that are over about a tenth longer. The barrier is the saddle's energy over the lowest form's, which needn't lie beside it, and leaves out the defect's formation. The migration dipole is the saddle's less the mean over the lowest form's orientations, and a positive migration volume means that pressure raises the barrier. Under biaxial strain the crystal is a film on the named plane with a free face, and under uniaxial stress a bar along the named direction with free sides, both by linear elasticity. Slopes are for the printed orientation under each equivalent plane or direction. The series takes at each sign the one that lowers the energy most, as if the defect could turn, and does so for the form and the saddle separately, so it gives the easiest copy of this hop, which needn't be enough for long-range travel. The barrier's slopes hold only while a strain splits the lowest form's orientations by less than kT.", "notes": ["Another form lay within 0.15 eV of the lowest, and could fall below it under strain.", "This charge needn't be the stable one at a given Fermi level.", "All the methods share a supercell and k-point that needn't have the host's symmetry. Where an unpaired electron has nearly equal orbitals to choose from, that can pick one or turn the dipole.", "At a biaxial strain of +1% in r²SCAN, the saddle may have changed its form, as an atom moved 0.37 Å and its energy is 37 meV higher than the stresses account for.", "At a biaxial strain of +2% in r²SCAN, the saddle may have changed its form, as an atom moved 0.41 Å.", "At a uniaxial strain of +1% in r²SCAN, the saddle may have changed its form, as an atom moved 0.33 Å and its energy is 32 meV higher than the stresses account for.", "At some strains the program doubted the state or energy of the saddle (changed_orbitals)."], "host_crystal": {"space_group": "Fm-3m", "a_b_c_Å": {"r²SCAN": [4.204, 4.204, 4.204], "HSE06": [4.202, 4.202, 4.202], "PBEsol": [4.215, 4.215, 4.215]}, "volume_per_atom_Å3": {"r²SCAN": 9.29, "HSE06": 9.27, "PBEsol": 9.36}, "bulk_modulus_GPa": {"r²SCAN": 167, "HSE06": 167, "PBEsol": 157}, "elastic_constants_in_r²SCAN_GPa": {"C11": 310, "C12": 95, "C44": 157}, "band_gap_eV": {"r²SCAN": 5.69, "HSE06": 6.55, "PBEsol": 4.62}, "gap_under_pressure_meV_per_GPa": {"r²SCAN": 61.2, "HSE06": 64.5, "PBEsol": 61.0}}, "lowest_form": {"charge": 0, "net_spin_μB": 2, "structure_in_r²SCAN": {"point_group_within_0.04_Å": "m", "in_words": "One Fe lies between the sites, with 2 O at 1.78 to 1.84 Å, 2 Mg at 2.12 Å and 2 Mg at 2.44 to 2.50 Å. The host's other largest moves are Mg by 0.62 Å, Mg by 0.62 Å and O by 0.35 Å. The largest moments, in μB, are 1.81 on Fe.", "nearest_atoms_Å": ["Fe 0.00 0.00 0.00", "O 0.18 -1.26 1.25", "O 0.15 1.30 -1.29", "Mg 0.46 1.51 1.41", "Mg 0.46 -1.41 -1.51", "Mg -1.94 -1.05 1.05", "Mg -1.93 1.13 -1.13"]}, "Bader_charges_and_volumes_in_r²SCAN": "Fe -0.12 e and 13.1 Å³; the perfect host's Mg +1.74 e and 4.4 Å³; the perfect host's O -1.74 e and 14.1 Å³", "elastic_dipole_eV": {"r²SCAN": [21.9, 32.1, 32.1, 7.1, 0.3, -0.3], "HSE06": [22.3, 31.9, 31.9, 7.4, 0.3, -0.3], "PBEsol": [22.2, 30.0, 30.0, 8.1, 0.0, 0.0]}, "relaxation_volume_Å3": {"r²SCAN": 27.6, "HSE06": 27.6, "PBEsol": 27.9}}, "saddle": {"charge": 0, "net_spin_μB": 2, "structure_in_r²SCAN": {"point_group_within_0.04_Å": "m", "in_words": "One Fe lies between the sites, with 1 O at 1.73 Å, 1 O at 2.12 Å and 3 Mg at 2.14 to 2.20 Å. One O has 1 Fe at 1.73 Å and 3 Mg at 1.90 to 1.94 Å, and lies 0.55 Å from a site of O, which in the perfect crystal has 6 neighbours at a mean 2.10 Å. The host's other largest moves are Mg by 0.50 Å, Mg by 0.50 Å and Mg by 0.33 Å. The largest moments, in μB, are 1.78 on Fe and 0.12 on O.", "nearest_atoms_Å": ["O -0.54 0.40 -0.54", "Fe 0.54 -0.40 0.54", "Mg -0.20 0.16 -2.39", "Mg -2.39 0.16 -0.21", "Mg -0.20 2.28 -0.20", "O 2.00 0.09 2.01", "Mg -0.46 0.36 2.27", "Mg 2.27 0.36 -0.46", "Mg -0.35 -2.21 -0.34"]}, "Bader_charges_and_volumes_in_r²SCAN": "Fe -0.11 e and 12.9 Å³; O -1.56 e and 11.8 Å³", "elastic_dipole_eV": {"r²SCAN": [29.2, 24.4, 29.2, -0.6, -2.2, -0.6], "HSE06": [29.8, 23.1, 29.8, -1.0, -3.0, -1.0], "PBEsol": [26.7, 24.6, 26.7, 0.1, -1.5, 0.1]}, "relaxation_volume_Å3": {"r²SCAN": 26.5, "HSE06": 26.5, "PBEsol": 26.4}}, "hop": {"largest_moves_between_its_ends": "Fe by (-0.8, -1.2, 0.0) Å", "barrier_eV": {"r²SCAN": 0.08, "HSE06": 0.08, "PBEsol": 0.1}, "migration_dipole_eV": {"r²SCAN": [0.5, -4.3, 0.5, -0.6, -2.2, -0.6], "HSE06": [1.1, -5.6, 1.1, -1.0, -3.0, -1.0], "PBEsol": [-0.7, -2.8, -0.7, 0.1, -1.5, 0.1]}, "migration_volume_Å3": {"r²SCAN": -1.1, "HSE06": -1.1, "PBEsol": -1.4}, "slopes_of_the_barrier": {"meV_per_%_of_biaxial_strain": {"(0 0 1), (1 0 0)": {"r²SCAN": 41, "HSE06": 52, "PBEsol": 31}, "(0 1 0)": {"r²SCAN": -36, "HSE06": -57, "PBEsol": -3}}, "meV_per_%_of_strain_under_uniaxial_stress": {"[1 1 0], [0 1 1]": {"r²SCAN": 26, "HSE06": 35, "PBEsol": 14}, "[1 -1 0], [0 1 -1]": {"r²SCAN": 13, "HSE06": 15, "PBEsol": 15}, "[1 0 -1]": {"r²SCAN": -40, "HSE06": -59, "PBEsol": -17}, "[1 0 1]": {"r²SCAN": 6, "HSE06": 4, "PBEsol": 14}}}, "classical_rates_with_an_assumed_prefactor_of_1e13_per_s": {"at_400_°C": "A method's barrier is under 3 kT, so such a rate doesn't apply."}}, "agreement_of_the_methods": "Each of the defect's volumes and slopes has 3 methods. Of the 9 that aren't close to zero, they agree on every sign, and their range is a median 40% of the largest size.", "series_in_r²SCAN": {"hydrostatic_pressure": {"volume_change_%": [-1.5, 0.0, 1.5], "pressure_GPa": [2.58, 0.0, -2.42], "lowest_form": {"change_in_formation_energy_meV": [437, 0, -425], "mean_distance_from_Fe_to_its_2_nearest_O_Å": [1.804, 1.808, 1.812]}, "saddle": {"change_in_formation_energy_meV": [420, 0, -408], "mean_distance_from_Fe_to_its_1_nearest_O_Å": [1.726, 1.729, 1.733]}, "barrier_eV": [0.066, 0.083, 0.099]}, "biaxial_strain_on_(0 0 1)_unless_another_is_named": {"strain_%": [-2.0, -1.0, 0.0, 1.0, 2.0], "stress_GPa": [-7.88, -3.7, 0.0, 3.26, 6.12], "volume_change_per_unit_strain": 1.39, "lowest_form": {"plane": ["(0 0 1)", "(0 0 1)", null, "(1 0 0)", "(1 0 0)"], "change_in_formation_energy_meV": [501, 291, 0, -509, -1018], "mean_distance_from_Fe_to_its_2_nearest_O_Å": [1.811, 1.808, 1.808, 1.819, 1.828]}, "saddle": {"plane": ["(0 0 1)", "(0 0 1)", null, "(0 1 0)", "(0 1 0)"], "change_in_formation_energy_meV": [568, 327, 0, -376, -784], "mean_distance_from_Fe_to_its_1_nearest_O_Å": [1.737, 1.729, 1.729, 1.735, 1.742]}, "barrier_eV": [0.15, 0.119, 0.083, 0.216, 0.317]}, "uniaxial_stress_along_[1 1 0]_unless_another_is_named": {"strain_%": [-1.0, 0.0, 1.0], "stress_GPa": [-3.4, 0.0, 3.19], "volume_change_per_unit_strain": 0.66, "lowest_form": {"direction": ["[1 1 0]", null, "[0 1 1]"], "change_in_formation_energy_meV": [143, 0, -321], "mean_distance_from_Fe_to_its_2_nearest_O_Å": [1.809, 1.808, 1.806]}, "saddle": {"direction": ["[1 1 0]", null, "[1 0 -1]"], "change_in_formation_energy_meV": [154, 0, -169], "mean_distance_from_Fe_to_its_1_nearest_O_Å": [1.731, 1.729, 1.731]}, "barrier_eV": [0.093, 0.083, 0.235]}}, "run_times": ["r²SCAN relaxation and search for lower states of the perfect supercell, in the DFT code (160 atoms): 104 s on 8 vCPUs (AMD EPYC).", "r²SCAN relaxation and search for lower states, in the DFT code (161 atoms): 602 s on 8 vCPUs (AMD EPYC 9755).", "r²SCAN relaxations and searches for lower states under strain of the perfect supercell, in the DFT code, 7 runs (160 atoms): 140 to 324 s each on 8 vCPUs (AMD EPYC).", "r²SCAN relaxations and searches for lower states under strain, in the DFT code (161 atoms): 7,882 s on 8 vCPUs (Intel Xeon).", "r²SCAN saddle search and search for lower states, in the DFT code (161 atoms): 2,491 s on 8 vCPUs (Intel Xeon).", "r²SCAN saddle searches and searches for lower states under strain, in the DFT code (161 atoms): 11,968 s on 8 vCPUs (AMD EPYC 9755).", "HSE06 relaxation and search for lower states of the perfect supercell, in the DFT code (160 atoms): 27 s on one H100.", "HSE06 relaxation and search for lower states, in the DFT code (161 atoms): 51 s on one H100.", "HSE06 saddle search and search for lower states, in the DFT code (161 atoms): 50 s on one H100.", "PBEsol relaxation and search for lower states of the perfect supercell, in the DFT code (160 atoms): 60 s on 8 vCPUs (AMD EPYC).", "PBEsol relaxation and search for lower states, in the DFT code (161 atoms): 418 s on 8 vCPUs (AMD EPYC 9755).", "PBEsol saddle search and search for lower states, in the DFT code (161 atoms): 223 s on 8 vCPUs (AMD EPYC 9755)."]}